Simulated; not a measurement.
{"formula": "Cu3PSe2S2", "space_group": "Pmn2_1", "property": "point defect", "of": {"defect": "Se vacancy", "site": ["Se", "2a", 0, 0.1435, 0.6127]}, "method": {"name": "DD-RSH-CAM supercell at one k-point, with the atoms held where r²SCAN left them after a search in PBEsol, and corrected for its size", "program": "VASP 6.6.1, with our DFT code for the band gap and the permittivities, and pydefect 0.10.1 for the correction", "known_error": "Seven anion vacancies' levels were 0.2 eV from measured ones on average."}, "notes": ["The remaining notes are on the crystal's structure and ground state.", "r²SCAN puts Cu's and Ag's filled d levels too high, so such a compound's gap is typically 0.6 to 1.1 eV too narrow, and can close."], "caution": "Some of these results are doubtful; see the notes after them.", "values": {"host_band_gap_eV": 1.77, "stable_charges": [0], "further_charges_may_be_stable": true, "transition_levels": []}, "structure": {"cell": {"a": 7.371, "b": 6.509, "c": 6.238}, "sites": [["Cu", "2a", 0, 0.1721, 0], ["Cu", "4b", 0.2476, 0.3406, 0.4621], ["P", "2a", 0, 0.8188, 0.492], ["Se", "2a", 0, 0.1435, 0.6127], ["Se", "2a", 0, 0.8241, 0.1311], ["S", "4b", 0.2348, 0.6623, 0.6016]], "relaxed_in": "r²SCAN", "starting_structure": "a calculated one from the Materials Project"}, "ground_state": {"method": "r²SCAN", "program": "our DFT code", "energy_above_hull_meV_per_atom": 19, "magnetic_order": "none"}, "notes_on_the_results": {"notes": ["Charges from +2 to 0 were calculated, in a supercell of 64 atoms whose images lie 11.6 Å apart. There, at one mean-value k-point, away from Γ, VASP relaxed seven defect structures with PBEsol, and then, with r²SCAN, the best at each charge that the defect held. A relaxation stops, often at its first step in the second functional, once it is predicted to gain under 4 meV more in the first or 8 meV in the second, and that gain is counted. One that runs out of steps may have up to 50 meV left. The size correction (after Kumagai and Oba) uses a static permittivity of 11.4 to 11.8 by axis. Of two sites it is on the one that is lowest at a charge of +2, by 0.33 eV in PBEsol. Its other charges were started only there, and on another site its levels may differ.", "VASP then ran DD-RSH-CAM on one of the defect's structures and on the perfect cell, with the atoms held. Those are the states that were stable in r²SCAN or might become so, and the hybrid hasn't tested any other charge. The valence-band top is the perfect cell's highest level, moved by r²SCAN's step from its k-point to the true top, and the gap of 1.8 eV is DD-RSH-CAM's by our DFT code. DD-RSH-CAM's share of exact exchange falls from 100% at short range to 10% at long range, which is the inverse of the crystal's electronic permittivity, and is half way between at 0.4 Å. In our tests DD-RSH-CAM gives Cu₂O its measured gap, but makes those of CuCl, CuBr and CuI 0.5 to 0.8 eV too wide.", "The defect is neutral at every Fermi level, with no level found in the gap. No positive state was found to be stable in the gap. No negative state was found to be stable in the gap.", "Counting from the valence-band top, the study from r²SCAN's energies, in HSE06's gap of 1.6 eV, has no level in the gap.", "At a charge of 0, its nearest P (at first 2.24 Å away) moves about 0.25 Å inwards, and its 3 nearest Cu (at first 2.42 Å away) move about 0.7 Å outwards.", "No run was made at a negative charge, since the search stops where PBEsol shows no level of the defect's own for more electrons, so such a state isn't ruled out."]}, "run_times": {"this_property": ["Our DFT code, r²SCAN DFPT permittivity and Born charges with their ground state (16 atoms, 96 k-points, 504-point k-mesh for the density and further k-points of its own for the field's response): 3.9 min on 16 vCPUs (AMD EPYC).", "Our DFT code, RPA@r²SCAN dielectric matrix at one q-point with its ground state (16 atoms, 2 k-points, 1,248 empty bands, 150 eV screening cutoff): 22 s on 16 vCPUs (AMD EPYC).", "Our DFT code, DD-RSH-CAM single point (16 atoms, 54 k-points): 2.1 min on 16 vCPUs (Intel Xeon).", "Our DFT code, DD-RSH-CAM's screened stand-in single point with band energies (16 atoms, 54 k-points, bands at 3 k-points): 4.5 min on 16 vCPUs (Intel Xeon).", "Our DFT code, r²SCAN single point (16 atoms, 36 k-points): 16 s on 4 vCPUs (Intel Xeon Platinum 8488C).", "Our DFT code, HSE06 single point with band energies (16 atoms, 54 k-points, bands at 3 k-points): 4.8 min on 16 vCPUs (Intel Xeon).", "Our DFT code, r²SCAN single point with band energies (16 atoms, 64 k-points, bands at 4 k-points): 5 s on 16 vCPUs (AMD EPYC).", "Our DFT code, r²SCAN DFPT Γ-point phonons, permittivity and Born charges with their ground state (16 atoms, 96 k-points, 504-point k-mesh for the density and further k-points of its own for the field's response): 4.5 min on 16 vCPUs (AMD EPYC).", "pydefect, finite-size charge corrections, 4 runs: 2 s each on 4 vCPUs (Intel Xeon), summing to 8 s.", "Its runs, timed or not, include those on the perfect crystal, and the semilocal search for the defect's structures."]}}